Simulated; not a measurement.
{"formula": "Ta2NbAu2", "space_group": "I4/mmm", "property": "optical response and colour of a metal", "method": {"name": "r²SCAN", "program": "dft", "known_error": "In our tests on 21 metals, its reflectance near 633 nm missed the measured one by 4 percentage points in the median, but by 19 to 28 in copper, TiN and AuAl₂, and in an earlier test by 38 in VN."}, "notes": ["The spectrum is that of independent particles, without local fields or spin–orbit coupling. The free electrons' damping isn't calculated, but taken as 0.1 eV. The transitions between bands are smeared by 0.1 eV, and their lifetimes, which would smooth peaks and dips, are left out.", "A reflectance is a flat surface's at normal incidence, and the colour is that of its mirror reflection in daylight. They and ε are means over polarisations. The film is free-standing and has that mean ε, and the sunlight is AM1.5G. The sphere is far smaller than the wavelength, and a value for a range is a mean over photon energy. The dip is the lowest clear local minimum from 390 to 750 nm, and its place is only rough.", "r²SCAN puts the filled d bands of Au too high, so any transitions from them begin too low, in a true metal by some tenths of an eV.", "The lowest plasmon is taken as the first energy at which ε₁ rises through zero with an ε₂ under 2, or under 5 if that zero is sharp. The strongest peak of energy loss can lie far higher. Over 8 eV ε₁ often grazes zero, so the plasmon can be many eV wide, and another zero could have counted. Its energy hasn't been tested against measurement."], "structure": {"cell": {"a": 3.39, "c": 15.3}, "sites": [["Ta", "4e", 0, 0, 0.3991], ["Nb", "2a", 0, 0, 0], ["Au", "4e", 0, 0, 0.1991]], "relaxed_in": "r²SCAN", "starting_structure": "a calculated one from the Open Quantum Materials Database"}, "values": {"unscreened_plasma_energy_of_free_electrons_eV": 4.1, "least_unscreened_plasma_energy_over_polarisations_eV": 3.34, "polarisation_of_plasmon_and_onset": "across c", "lowest_plasmon_eV": 15.88, "interband_onset_eV": null, "reflectance_percent": {"450 nm": 55, "550 nm": 51, "633 nm": 51, "650 nm": 51}, "permittivity_at_633_nm": {"ε1": 9.2, "ε2": 22}, "dip_in_reflectance": {"wavelength_nm": 580, "reflectance_percent": 51}, "interband_ε2": {"0.5 eV": 46, "0.75 eV": 32, "1 eV": 29, "1.25 eV": 24, "1.5 eV": 23, "2 eV": 22, "3 eV": 22, "5 eV": 13}, "colour_CIELAB": {"L*": 77, "a*": 0, "b*": -3, "C*": 3}, "sunlight_absorbed_by_an_opaque_piece_percent": 45, "daylight_through_a_10_nm_film_percent": 19, "width_of_hyperbolic_range_eV": 0.0, "absorption_of_a_small_sphere_in_water_um2_per_um3": {"400 to 700 nm": 9.4, "700 to 1350 nm": 4.5}, "mean_interband_ε2_from_800_to_2500_nm": 30}, "ground_state": {"method": "r²SCAN", "program": "dft", "energy_above_hull_meV_per_atom": 0, "magnetic_order": "none"}, "notes_on_the_results": {"notes": ["The free electrons' plasma energy is 4.10 eV (4.4 across c and 3.3 along c). The plasmon is given for light polarised across c, where the crystal conducts best. That polarisation's ε₁ first rises through zero at 0.85 eV, but with an ε₂ of 32 that is too damped to count as a plasmon. The lowest zero that is sharp, or has little loss, is the plasmon at 15.88 eV.", "For light polarised across c, the ε₂ of the transitions between bands is already over 1 at 0.3 eV, the lowest energy that is looked at, so no onset is given. A clear window, in which it stays under 1 just above the plasmon, is looked for only where the plasmon lies under 5 eV.", "The absorption of a small sphere of it in water has no strong, clear peak between 0.5 and 5 eV, but rises to 42 μm² per μm³ by 5 eV. The sphere's plasmon needs ε₁ near −3.5 and a small ε₂.", "From 3.96 eV to 4.54 eV, ε₁ is negative for one polarisation and positive for another, and that is the widest of several such stretches. But to count as hyperbolic it has to be larger in size than ε₂ in both, and no such range is 0.05 eV wide. Within that stretch it comes nearest at 4.16 eV, where ε is −2.0 + 15i across c and 2.3 + 15i along c."]}, "run_times": {"this_property": ["r²SCAN single point with independent-particle optics (5 atoms, 675 k-points, 42 empty bands): 4.2 min on 4 vCPUs (AMD EPYC)."]}}